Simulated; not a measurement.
{"step": "CH2CH2OH* → CH2CHOH* + H*", "face": "Cu(111)", "about": "Part of a network of reactions for the thermal atomic layer deposition of Cu on itself. The slab was cut from the crystal at rev-vdW-DF2's lattice (a = 3.608 Å), and is 6.2 Å thick, with its lowest 50% of atoms held. In rev-vdW-DF2's tests of this slab with Cl, CO and an adatom, a finer k-mesh than the energies' moved an energy of adsorption by up to 0.02 eV (1.4%), a wider cell (where the site was the same) by 0.03 eV (2.2%), and more held layers by 0.04 eV (3.0%), where the percentages are of those energies' mean size.", "method": "Plane-wave PAW DFT in our DFT code. rev-vdW-DF2 made the structures and vibrations, from starts that learned potentials proposed, and r²SCAN+rVV10, optB88-vdW and RPBE are single points on those structures. optB88-vdW is close kin to rev-vdW-DF2, so their agreement shows little, and RPBE has no dispersion, so it binds large fragments too weakly. A star marks what is adsorbed. Each fragment is alone in its cell on a clean face, where a film that grows is crowded and rough. Energies are electronic, with no zero-point energy unless they say so. The slab is Cu64, with its lowest 32 atoms held, in a cell of 0.90 nm² by 22.5 Å, with a dipole correction. Its k-mesh is 2×2 shifted for structures and 4×4 shifted for energies, which are extrapolated from a Gaussian smearing of 0.2 eV. Each energy had a search for lower electronic states. rev-vdW-DF2's also tested for a magnet, and the other methods have spin only where it found one. Wavenumbers are with the slab held still, so by the reduced mass the stretch of a bond to one of its atoms is too low, by up to about half where that atom is much the lighter. Reactants and products are each at their lowest found, and apart, from runs that aren't among those timed here. Atoms count as bonded within 1.22 times the sum of their covalent radii plus 0.1 Å, and hollows of different stacking aren't told apart.", "search": "The learned potential PET-MAD began 18 scans and 40 guesses with the bonds half made, and refined the lowest, which it also tried at 24 other places. Another learned potential climbed from 32 copies of the lowest tops. DFT tried 4 of the lowest paths, and a lower one may exist. Moves between sites and conformers are taken to be faster than the step. One calculator jumped between all these structures, which is the likely cause of any warning on its trajectory's energy.", "known_errors": ["Against 15 barriers of small molecules on Ru, Rh, Ir and NiAl, derived from measurements (three are those of functionals that match molecular beams, one of them RPBE), the mean absolute error was 0.41 eV (46% of the mean size) in rev-vdW-DF2, 0.50 (55%) in r²SCAN+rVV10, 0.35 (39%) in optB88-vdW and 0.16 (18%) in RPBE. On average rev-vdW-DF2 put the 7 from the gas 0.56 eV (77%) too low, the 5 splittings on the surface 0.29 eV (31%) too low and the 3 recombinations 0.28 eV (22%) too high. In rev-vdW-DF2, 29 differences between them of over 0.2 eV (0.87 on average) were 58% off, and 86% had the right sign. So rev-vdW-DF2 missed our pass mark (0.2 eV and 25%, with differences under 50% off and 85% right in sign). RPBE met it. Trends between faces are barely tested. No measured case had a halogen, a precursor or a large ligand, or was on Mo or a silicide.", "A random 162 steps were searched again on PET-MAD alone, about three times as hard and from another seed. In rev-vdW-DF2 its top was over 0.1 eV lower (about 14% of a typical barrier) in 24, and that much higher in 11. Only 10 of the lower ones were converged saddles that lead to the products, and those were at most 0.5 eV lower.", "As a test of the program alone, VASP made r²SCAN+rVV10 single points on the same structures for 1099 steps of smaller fragments without spin. Its barriers differed from our DFT code's by a mean 0.004 eV (0.6% of their mean size), and by at most 0.03."], "outcome": "The top is a saddle that was converged on DFT's forces, with a negative curvature along its mode. DFT relaxations from its two sides gave the structures before and after it. Those could stop at 0.05 eV/Å, so either may be a shelf and no true minimum.", "top_above_the_reactants_eV": {"rev-vdW-DF2": 0.9, "r²SCAN+rVV10": 0.87, "optB88-vdW": 1.02, "RPBE": 0.97, "range": "0.15 eV, 16% of their mean size (0.15 eV without RPBE)"}, "reaction_energy_eV": {"rev-vdW-DF2": 0.09, "r²SCAN+rVV10": 0.06, "optB88-vdW": 0.13, "RPBE": 0.06, "range": "0.07 eV, of values near zero (0.07 eV without RPBE)", "signs": "agree"}, "rates": {"about": "By transition-state theory, at kT/h over the highest in free energy of the top and the two sides, with no tunnelling, diffusion or count of equivalent paths. Where two fragments meet, a constant is per site, and is to be multiplied by both coverages. The adsorbate's atoms vibrate harmonically on a rigid slab, with imaginary modes and those under 50 cm⁻¹ raised to that, which understates the entropy of what is loosely bound.", "°C": [200, 300, 400], "forward": {"rev-vdW-DF2_zero_point_change_to_the_top_eV": -0.19, "rev-vdW-DF2_prefactor_over_the_top_at_300_°C_per_s": "1.4e+13", "log10_rate_constant_per_s": {"rev-vdW-DF2": [5.5, 6.9, 7.9], "r²SCAN+rVV10": [5.8, 7.2, 8.1], "optB88-vdW": [4.3, 5.9, 7.0], "RPBE": [4.8, 6.3, 7.4], "range": [1.5, 1.3, 1.1], "range_without_RPBE": [1.5, 1.3, 1.1]}}, "backward": {"rev-vdW-DF2_zero_point_change_to_the_top_eV": -0.06, "rev-vdW-DF2_prefactor_over_the_top_at_300_°C_per_s": "3.0e+12", "log10_rate_constant_per_s": {"rev-vdW-DF2": [4.4, 5.8, 6.8], "r²SCAN+rVV10": [4.3, 5.8, 6.8], "optB88-vdW": [3.6, 5.2, 6.3], "RPBE": [3.3, 5.0, 6.1], "range": [1.1, 0.8, 0.7], "range_without_RPBE": [0.8, 0.6, 0.5]}}}, "in_rev-vdW-DF2": {"apart": {"CH2CH2OH*": "C to 1 Cu; O to 1 Cu", "CH2CHOH*": "C to 1 Cu", "H*": "H to 3 Cu"}, "along_the_path": {"before": {"eV_against_the_top_on_the_structures_mesh": -0.85, "parting_C4–H6_Å": 1.1, "bonded": "C to 1 Cu; O to 1 Cu"}, "top": {"eV_against_the_top_on_the_structures_mesh": 0.0, "parting_C4–H6_Å": 1.55, "bonded": "C to 1 Cu (×2); H to 2 Cu"}, "after": {"eV_against_the_top_on_the_structures_mesh": -0.77, "parting_C4–H6_Å": 3.57, "bonded": "C to 1 Cu; H to 3 Cu"}}, "at_the_top": {"bonds_to_the_slab_Å": {"C1–Cu(s)": [2.17], "C4–Cu(s)": [2.29], "H6–Cu(s)": [1.69, 1.85]}, "own_bonds_Å": {"C1–H2": 1.1, "C1–H3": 1.1, "C1–C4": 1.46, "C4–H5": 1.09, "C4–O7": 1.36, "O7–H8": 0.99}, "bader_charge_e": -0.22, "bader_charges_e": {"C1": -0.24, "H2": 0.05, "H3": 0.04, "C4": 0.52, "H5": 0.08, "H6": -0.14, "O7": -1.07, "H8": 0.54}, "work_function_eV": {"clean": 5.02, "with_it": 4.55}, "d_band_centre_of_the_bonded_atoms_when_clean_eV": -2.44, "largest_move_of_a_slab_atom_Å": 0.15, "wavenumbers_cm-1": "920i 52 61 96 142 260 368 434 480 599 730 902 950 1064 1075 1151 1277 1350 1364 1399 2949 3019 3045 3392", "structure_Å": "C1 0.00 0.00 1.97; H2 0.05 -1.05 2.29; H3 -0.97 0.45 2.23; C4 1.14 0.79 2.43; H5 0.92 1.69 3.02; H6 1.68 1.72 1.30; O7 2.27 0.18 2.88; H8 2.47 -0.60 2.32; Cu(s) 0.90 0.77 0.15; Cu(s) 2.20 2.97 0.03"}}, "run_times": ["a search for a fragment's poses with the learned potential PET-MAD (72 atoms): 333 s on 16 vCPUs (AMD EPYC).", "a search for a step's saddles with the learned potential PET-MAD (72 atoms): 1,060 s on 16 vCPUs (Intel Xeon).", "rev-vdW-DF2 search for a saddle and its ends in our DFT code, with the learned potential PET-MAD choosing the steps, 2 runs (72 atoms): 1,334 to 1,376 s each on 16 vCPUs (AMD EPYC, Intel Xeon).", "rev-vdW-DF2 relaxation of a slab in our DFT code (64 atoms): 33 s on 16 vCPUs (AMD EPYC).", "rev-vdW-DF2 single point on a slab in our DFT code, with a search for lower electronic states, 3 runs (64 to 72 atoms): 61 to 467 s each on 16 vCPUs (AMD EPYC, Intel Xeon).", "r²SCAN+rVV10 single point on a slab in our DFT code, with a search for lower electronic states, 2 runs (64 to 72 atoms): 156 to 361 s each on 16 vCPUs (AMD EPYC, Intel Xeon).", "optB88-vdW single point on a slab in our DFT code, with a search for lower electronic states, 2 runs (64 to 72 atoms): 51 to 72 s each on 16 vCPUs (AMD EPYC, Intel Xeon).", "RPBE single point on a slab in our DFT code, with a search for lower electronic states, 2 runs (64 to 72 atoms): 42 to 148 s each on 16 vCPUs (AMD EPYC, Intel Xeon).", "searches for saddles and their ends with a learned potential, and not DFT (72 atoms): 24 s on one shared H100.", "rev-vdW-DF2 force constants of an adsorbate by finite differences in our DFT code, 2 runs (72 atoms): 517 to 958 s each on 16 vCPUs (AMD EPYC, Intel Xeon)."]}